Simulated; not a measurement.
{"material": "amorphous Ge₃₅As₃₃Te₃₂", "nominal_atomic_percent": {"As": 33.0, "Ge": 35.0, "Te": 32.0}, "how_its_cells_were_made": "A learned potential (a NEP) cooled 6 melts of about 100 atoms (starting temperature 1200 K) at 0.7 K/ps, under 0.3 GPa, and another, PET-MAD, annealed them. VASP, in r²SCAN+rVV10 without spin, then relaxed each glass's atoms and volume at 0 K. The melts were cooled under a load, which was chosen to bring six trial glasses near their measured densities. So fast a quench leaves more disorder than a real glass has, and the composition may really crystallise or unmix.", "cell": "Number 2 of 6. One cell's values scatter about the glass's.", "atoms_in_the_cell": {"As": 34, "Ge": 36, "Te": 33}, "structure": {"method": "A learned potential's quench, last relaxed in r²SCAN+rVV10 by our DFT code.", "cubic_cell_side_angstrom": 14.315, "positions_angstrom": {"As": [[12.03, 1.05, 13.92], [11.38, 11.39, 12.28], [12.01, 9.57, 5.88], [13.24, 10.27, 9.35], [2.84, 7.91, 3.46], [7.03, 13.28, 4.45], [12.29, 6.44, 4.07], [3.13, 11.1, 8.32], [13.7, 12.43, 0.71], [3.15, 8.08, 5.83], [12.2, 11.53, 7.43], [6.02, 6.53, 11.02], [8.49, 7.82, 7.71], [9.58, 8.74, 5.66], [12.92, 0.68, 11.68], [10.85, 0.08, 10.39], [6.3, 6.57, 5.14], [12.33, 8.1, 8.47], [1.64, 1.49, 5.13], [9.81, 5.73, 7.58], [11.33, 3.14, 7.49], [7.57, 10.89, 4.26], [7.97, 2.52, 5.93], [11.42, 4.25, 11.21], [14.26, 12.16, 6.04], [3.67, 7.24, 0.13], [4.58, 7.24, 9.16], [13.77, 4.42, 10.53], [4.49, 4.9, 5.76], [9.23, 0.58, 12.23], [4.23, 13.77, 13.64], [13.71, 8.81, 13.45], [6.33, 9.83, 6.11], [8.43, 0.66, 7.5]], "Ge": [[11.69, 7.09, 1.66], [11.81, 1.3, 5.9], [7.52, 13.31, 11.15], [1.13, 9.6, 8.48], [4.99, 13.21, 3.08], [14.07, 0.32, 6.22], [10.55, 2.41, 9.74], [8.51, 5.71, 12.55], [5.23, 7.6, 3.06], [5.49, 5.82, 1.27], [6.8, 11.24, 8.05], [6.55, 13.5, 6.86], [0.65, 3.67, 4.6], [12.89, 4.17, 3.31], [1.8, 9.64, 12.78], [0.09, 1.71, 0.21], [5.03, 9.8, 9.24], [12.25, 10.51, 0.07], [5.49, 2.57, 5.73], [13.61, 3.28, 8.36], [13.45, 12.74, 12.52], [7.84, 4.23, 7.76], [3.91, 10.44, 6.07], [10.09, 6.33, 5.17], [4.48, 4.76, 11.68], [6.24, 13.36, 0.7], [10.07, 8.71, 9.35], [1.15, 9.99, 3.13], [12.21, 6.87, 12.69], [9.89, 12.9, 13.51], [3.71, 1.82, 14.02], [5.5, 5.22, 7.96], [13.34, 6.87, 10.38], [2.95, 2.37, 2.02], [5.32, 7.98, 12.82], [11.57, 3.4, 13.53]], "Te": [[0.63, 4.94, 6.88], [7.99, 2.99, 10.05], [1.29, 11.93, 11.37], [5.84, 10.15, 2.4], [9.88, 13.22, 1.81], [9.93, 8.15, 11.97], [2.4, 4.83, 2.92], [4.48, 0.71, 7.31], [13.68, 4.34, 0.68], [2.36, 5.53, 13.02], [2.81, 12.2, 4.45], [1.76, 11.35, 0.79], [11.18, 2.24, 3.54], [8.12, 0.91, 1.15], [1.12, 0.59, 2.7], [10.6, 9.62, 1.89], [12.71, 11.44, 3.99], [0.22, 0.83, 8.72], [7.38, 7.44, 0.11], [5.01, 14.24, 11.2], [9.21, 11.24, 9.24], [1.52, 7.72, 10.27], [5.8, 3.26, 13.35], [0.6, 8.52, 6.16], [3.86, 3.69, 9.42], [1.7, 1.95, 12.33], [8.12, 5.41, 3.66], [7.55, 11.66, 13.31], [10.06, 13.71, 5.83], [5.23, 1.74, 3.18], [9.6, 4.5, 0.44], [0.02, 7.87, 1.48], [4.75, 10.31, 11.81]]}}, "density": {"method": "The volume that VASP's r²SCAN+rVV10 gave after the learned potential's quench.", "known_error": "It was about 4% under the measured density in 32 chalcogenide glasses and films.", "g_per_cm3": 5.31}, "thermal_conductivity": {"method": "Calculated by the harmonic theory of Allen and Feldman, in r²SCAN+rVV10 without spin, by our plane-wave PAW DFT code. That relaxed the cell's atoms again at its volume, to 0.003 eV/Å, and found its force constants by perturbation theory, at 300 eV and Γ. They were interpolated to 4×4×4 wavevectors. The long-ranged forces of the Born charges are left out in this cell, where the filled and empty levels at that k-point, which may be a defect's, lie within 0.5 eV, and the levels there are smeared by 0.05 eV. A mode's diffusivity sums its couplings to the others by the heat flux, and we gave that sum's delta function a Gaussian's standard deviation of 0.39 meV, which is four spacings of the lower half of the modes. The modes have Bose–Einstein statistics, and the structure is frozen at every temperature. Anharmonicity, the long free paths of sound waves, any electrons' heat and a film's interfaces are left out.", "known_error": "It usually reads low, and it failed its check on changes. For about 35 chalcogenide glasses and films at room temperature, it gave a median of about 0.75 of the measured value, and 0.6 to 1.15 for eight in ten. Most bulk selenides read about 0.7, as did Ge₂Sb₂Te₅, the best-measured film, while one laboratory's films and two Te-rich glasses mostly read high. It followed the changes among bulk Ge–Ga–Se glasses, but among like tellurides it did worse than assuming none. Other temperatures are unchecked, and many such glasses soften or crystallise below 600 K.", "at_300_k_w_per_m_k": 0.163, "along_x_y_and_z_at_300_k_w_per_m_k": [0.158, 0.168, 0.165], "by_temperature_w_per_m_k": {"100 K": 0.148, "150 K": 0.157, "200 K": 0.161, "250 K": 0.162, "300 K": 0.163, "400 K": 0.165, "500 K": 0.165, "600 K": 0.165}}, "run_times": ["r²SCAN+rVV10 relaxation, perturbation theory and Allen–Feldman sums in our DFT code (103 atoms): 1,005 s on 16 vCPUs (AMD EPYC)."]}